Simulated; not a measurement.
{"formula": "BaAg2CuV2O8", "space_group": "P-1", "property": "band gap and magnetic moments under pressure", "method": {"name": "r²SCAN, from cells of slightly less and more volume with the shape and atoms relaxed, at 0 K", "program": "dft", "known_error": "In our tests of r²SCAN on nine mostly stiff crystals without moments, the gap's dE/d ln V was on average 1.0 eV from the measured one and its dE/dP 7 meV per GPa, though a soft crystal's error per GPa can be many times that, and those tests say nothing of a magnet's slopes."}, "notes": ["The remaining notes are on the crystal's structure and ground state.", "r²SCAN binds monovalent Cu in oxides too weakly against divalent Cu and the metal, by about 0.1 eV for each Cu atom in our test against measurement. So it makes Cu₂O unstable against CuO and Cu, though the real one is stable.", "r²SCAN can choose the wrong magnetic order, or give one to a crystal that really has none."], "caution": "Some of these results are doubtful; see the notes after them.", "structure": {"cell": {"a": 5.396, "b": 5.629, "c": 14.25, "alpha": 95.94, "beta": 90.85, "gamma": 117.09}, "sites": [["Ag", "2i", 0.2887, 0.5939, 0.0906], ["Ag", "2i", 0.3328, 0.6789, 0.5906], ["Ba", "2i", 0.0527, 0.0715, 0.7521], ["Cu", "1a", 0, 0, 0], ["Cu", "1b", 0, 0, 0.5], ["V", "2i", 0.3344, 0.6741, 0.3723], ["V", "2i", 0.3713, 0.7428, 0.875], ["O", "2i", 0.0746, 0.7512, 0.4153], ["O", "2i", 0.1831, 0.4551, 0.9242], ["O", "2i", 0.2586, 0.3542, 0.3902], ["O", "2i", 0.2811, 0.992, 0.9171], ["O", "2i", 0.2692, 0.1498, 0.1071], ["O", "2i", 0.2848, 0.6697, 0.7583], ["O", "2i", 0.3344, 0.0931, 0.5786], ["O", "2i", 0.3484, 0.7085, 0.2558]], "relaxed_in": "r²SCAN", "starting_structure": "a calculated one from the Materials Project"}, "values": {"gap_slope_with_pressure_meV_per_GPa": null, "gap_slope_with_log_volume_eV": null, "least_direct_gap_slope_with_log_volume_eV": null, "log_moment_slope_with_log_volume": 0.14, "hydrostatic_bulk_modulus_GPa": 69.0}, "ground_state": {"method": "r²SCAN", "program": "dft", "energy_above_hull_meV_per_atom": 13, "band_gap_eV": 1.15, "magnetic_order": "antiferromagnetic"}, "notes_on_the_results": {"notes": ["With 2% less and more volume (steps of 0.02 in ln V), and the shape and atoms relaxed, in the same magnetic order, the pressure changes by +1.51 and −1.25 GPa, which is a bulk modulus of 69.0 GPa. Each 1% of volume changes a by 0.10%, b by 0.49% and c by 0.35%, and the angles too.", "The r²SCAN gap changes by +18 meV when squeezed and by +2 meV when stretched. Those make no single slope. The squeezed side alone gives a dE/d ln V of −0.89 eV and the stretched side 0.08, and neither counts as a result.", "The least direct gap changes by +20 meV when squeezed and by −4 meV when stretched. Those make no single slope. The squeezed side alone gives a dE/d ln V of −1.02 eV and the stretched side −0.19, and neither counts as a result.", "The integral of the spin density's size, which is 0.08 μB per atom, changes by −0.26% when squeezed and by +0.30% when stretched, so d ln m/d ln V is 0.14.", "The remaining notes are on the crystal's structure and ground state.", "Without a U, the gap in r²SCAN of a compound with moments on an open d shell can be several times too narrow."]}, "run_times": {"this_property": ["r²SCAN relaxation in a fixed cell, 11 runs (56 atoms, 56 k-points, spin-polarised): from 4.4 min (5 steps) to 6.7 min (6 steps) on 16 vCPUs (AMD EPYC), summing to 64 min.", "r²SCAN single point with band energies, 3 runs (56 atoms, 56 k-points, bands at 32 k-points, spin-polarised): 1.9 to 2.5 min each on 16 vCPUs (AMD EPYC), summing to 6.5 min.", "Together these used 19 vCPU-hours."]}}